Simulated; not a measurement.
{"formula": "Rh6PtGa", "space_group": "C2/m", "property": "orbital make-up of the electronic states", "method": {"name": "r²SCAN, with Löwdin's projections of the states", "program": "our DFT code", "known_error": "In our tests on 61 crystals, our DFT code and VASP agreed within 0.05 eV on a centre and 1 point on a share nine times in ten, but another choice of orbitals often changes a share by 10 to 60% of itself, and typically moves a centre by 0.1 eV, or by 0.3 for an early metal's d and 0.7 for a metal's p."}, "notes": ["Our DFT code projects the states on free atoms' orbitals, made orthogonal by Löwdin's method, and our own script averages over energy, so counts and shares are approximate.", "A shell's centre is the mean energy of the middle 80% of its filled states, over all its element's atoms, and its marks are the means around their 10% and 90% points. Its count includes its share of the bonds, so a formally empty shell has one too.", "Energies are from the Fermi level, and states are counted down to −12 eV, or −17 for Ga 4s and Ga 4p. A shell may have gaps between its marks, so its centre is a mean and needn't be a level. Weight in a distant band can pull a mark far out, and the centre too.", "Densities of states are of both spins, and are converged to about 5%, except beside narrow peaks and in dips. Those at the Fermi level are averaged over about 0.1 eV, so beside a steep edge they take in its tail.", "The rest of the states lies in shells that aren't named, such as most elements' outer s, or in no orbital, as between the atoms. Most metals' empty p shells aren't projected on, so their neighbours' counts and shares take in part of that weight.", "These states are calculated without spin–orbit coupling, which would split Pt 5d."], "structure": {"cell": {"a": 8.518, "b": 3.836, "c": 7.653, "beta": 116.92}, "sites": [["Rh", "4i", 0.2461, 0, 0.8685], ["Rh", "4i", 0.2512, 0, 0.3784], ["Rh", "4i", 0.4998, 0, 0.2521], ["Pt", "2a", 0, 0, 0], ["Ga", "2c", 0, 0, 0.5]], "relaxed_in": "r²SCAN", "starting_structure": "a calculated one from the Alexandria database"}, "values": {"filled_shells": {"Rh 4d": {"electrons_per_atom": 8.2, "centre_eV": -2.93, "lower_mark_eV": -5.5, "upper_mark_eV": -0.7}, "Pt 5d": {"electrons_per_atom": 8.8, "centre_eV": -3.86, "lower_mark_eV": -5.8, "upper_mark_eV": -0.9}, "Ga 4s": {"electrons_per_atom": 1.1, "centre_eV": -7.63, "lower_mark_eV": -9.0, "upper_mark_eV": -2.7}, "Ga 4p": {"electrons_per_atom": 2.2, "centre_eV": -4.15, "lower_mark_eV": -6.2, "upper_mark_eV": -1.5}}, "states_at_the_fermi_level_per_eV_per_atom": 1.16, "mean_states_per_eV_per_atom_in_ranges_from_the_fermi_level": {"−1.5 to 0 eV": 1.26, "−0.3 to 0 eV": 1.05, "0 to 0.3 eV": 1.3, "0 to 1.5 eV": 0.81}, "shares_at_the_fermi_level_percent": {"Rh 4d": 82, "Pt 5d": 13, "Ga 4p": 1, "the rest": 3}, "states_at_the_fermi_level_per_eV_per_atom_of_its_element": {"Rh 4d": 1.27, "Pt 5d": 1.2, "Ga 4s": 0.029, "Ga 4p": 0.13}}, "ground_state": {"method": "r²SCAN", "program": "our DFT code", "energy_above_hull_meV_per_atom": 25, "magnetic_order": "none"}, "notes_on_the_results": {"notes": ["Within 1.5 eV of the Fermi level the density of states, per eV and atom and averaged over about 0.1 eV, is highest (1.64) at −1.20 eV. Within 1.5 eV of the Fermi level it is lowest (0.28) at the upper end of that range."]}, "run_times": {"this_property": ["Our DFT code, r²SCAN single point with density of states (8 atoms, 10×10×10 k-mesh, 19×19×19 k-mesh for the density of states): 2.3 min on 16 vCPUs (AMD EPYC)."]}}